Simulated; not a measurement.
{"formula": "Cu5Zn5Ga2", "space_group": "R-3m", "property": "optical response and colour of a metal", "method": {"name": "r²SCAN", "program": "dft", "known_error": "In our tests on 21 metals, its reflectance near 633 nm missed the measured one by 4 percentage points in the median, but by 19 to 28 in copper, TiN and AuAl₂, and in an earlier test by 38 in VN."}, "notes": ["The spectrum is that of independent particles, without local fields or spin–orbit coupling. The free electrons' damping isn't calculated, but taken as 0.1 eV. The transitions between bands are smeared by 0.1 eV, and their lifetimes, which would smooth peaks and dips, are left out.", "A reflectance is a flat surface's at normal incidence, and the colour is that of its mirror reflection in daylight. They and ε are means over polarisations. The film is free-standing and has that mean ε, and the sunlight is AM1.5G. The sphere is far smaller than the wavelength, and a value for a range is a mean over photon energy. The dip is the lowest clear local minimum from 390 to 750 nm, and its place is only rough.", "r²SCAN puts the filled d bands of Cu too high, so any transitions from them begin too low, in a true metal by some tenths of an eV.", "The lowest plasmon is taken as the first energy at which ε₁ rises through zero with an ε₂ under 2, or under 5 if that zero is sharp. The strongest peak of energy loss can lie far higher. Over 8 eV ε₁ often grazes zero, so the plasmon can be many eV wide, and another zero could have counted. Its energy hasn't been tested against measurement."], "structure": {"cell": {"a": 4.125, "c": 33.386}, "sites": [["Cu", "3a", 0, 0, 0], ["Cu", "6c", 0, 0, 0.1475], ["Cu", "6c", 0, 0, 0.3792], ["Zn", "3b", 0, 0, 0.5], ["Zn", "6c", 0, 0, 0.221], ["Zn", "6c", 0, 0, 0.3033], ["Ga", "6c", 0, 0, 0.0751]], "relaxed_in": "r²SCAN", "starting_structure": "a calculated one from the Alexandria database"}, "values": {"unscreened_plasma_energy_of_free_electrons_eV": 7.45, "least_unscreened_plasma_energy_over_polarisations_eV": 6.46, "polarisation_of_plasmon_and_onset": "across c", "lowest_plasmon_eV": 13.82, "interband_onset_eV": null, "reflectance_percent": {"450 nm": 61, "550 nm": 59, "633 nm": 61, "650 nm": 61}, "permittivity_at_633_nm": {"ε1": -5.3, "ε2": 22}, "dip_in_reflectance": {"wavelength_nm": 570, "reflectance_percent": 59}, "interband_ε2": {"0.5 eV": 42, "0.75 eV": 40, "1 eV": 19, "1.25 eV": 14, "1.5 eV": 13, "2 eV": 21, "3 eV": 16, "5 eV": 5.1}, "plasmonic_quality_−ε1/ε2_at_633_nm": 0.24, "colour_CIELAB": {"L*": 82, "a*": 0, "b*": -2, "C*": 2}, "sunlight_absorbed_by_an_opaque_piece_percent": 29, "daylight_through_a_10_nm_film_percent": 19, "width_of_hyperbolic_range_eV": 0.0, "absorption_of_a_small_sphere_in_water_um2_per_um3": {"400 to 700 nm": 13, "700 to 1350 nm": 4.3}, "mean_interband_ε2_from_800_to_2500_nm": 24}, "ground_state": {"method": "r²SCAN", "program": "dft", "energy_above_hull_meV_per_atom": 65, "magnetic_order": "none"}, "notes_on_the_results": {"notes": ["The free electrons' plasma energy is 7.45 eV (7.9 across c and 6.5 along c). The plasmon is given for light polarised across c, where the crystal conducts best. With the transitions between bands, the lowest plasmon lies at 13.82 eV, where that polarisation's ε₁ rises through zero and ε₂, with the free electrons' part, is 0.81.", "Up to 8 eV, the mean ε₂ of the transitions between bands has a local peak of 23 at 2.3 eV. For light polarised across c, the ε₂ of the transitions between bands is already over 1 at 0.3 eV, the lowest energy that is looked at, so no onset is given. A clear window, in which it stays under 1 just above the plasmon, is looked for only where the plasmon lies under 5 eV.", "At 633 nm, depending on the polarisation, it reflects 59% across c and 64% along c, a contrast of 5 points.", "The absorption of a small sphere of it in water has no strong, clear peak between 0.5 and 5 eV, but rises to 101 μm² per μm³ by 5 eV. The sphere's plasmon needs ε₁ near −3.5 and a small ε₂.", "From 1.43 eV to 1.89 eV, ε₁ is negative for one polarisation and positive for another. But to count as hyperbolic it has to be larger in size than ε₂ in both, and no such range is 0.05 eV wide. Within that stretch it comes nearest at 1.56 eV, where ε is −18 + 13i across c and 9.3 + 21i along c.", "The remaining notes are on the crystal's structure and ground state.", "The crystal's relaxation began in space group C2/m with 12 atoms in the primitive cell, and ended within 0.03 Å of the higher symmetry of space group R-3m."]}, "run_times": {"this_property": ["r²SCAN single point with independent-particle optics (12 atoms, 405 k-points, 145 bands, k·p interpolation between the k-points): 67 s on 16 vCPUs (Intel Xeon)."]}}